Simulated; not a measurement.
{"formula": "ZrSiO4", "space_group": "I4_1/amd", "property": "the elastic constants, and the bulk, shear and Young's moduli", "method": {"name": "small strains, starting from the crystal as relaxed in optB88-vdW", "program": "VASP 6.6.1", "run_in": "optB88-vdW", "as_run": ["VASP strained the relaxed crystal, in optB88-vdW."], "in_general": "The cell is strained slightly along each independent direction, its atoms are relaxed, and the elastic constants are read from the stresses, in the ground state's own method and magnetic order. The moduli are Hill's means for a dense polycrystal at 0 K. They say how a perfect crystal gives at first, and nothing of when it yields or breaks. Our DFT code, VASP or ABINIT gives the forces and stresses, and our own scripts fit the constants to them. Outside our DFT code they also relax the atoms, and they correct VASP's stress for its cutoff."}, "notes": ["VASP strained the relaxed crystal, in optB88-vdW."], "values": {"bulk_modulus_in_GPa": 214, "shear_modulus_in_GPa": 101, "Young's_modulus_in_GPa": 262}, "structure": {"origin_choice": 2, "cell": {"a": 6.648, "c": 6.031}, "sites": [["Zr", "4a", 0, 0.75, 0.125], ["Si", "4b", 0, 0.25, 0.375], ["O", "16h", 0, 0.0657, 0.1952]], "relaxed_in": "optB88-vdW", "starting_structure": "a measured one from the Crystallography Open Database"}, "notes_on_the_results": {"notes": ["Elastic constants in GPa (atoms relaxed under strains of about 1%, x along a and y in the plane of a and b): C₁₁ = 398, C₁₂ = 63.6, C₁₃ = 145, C₃₃ = 449, C₄₄ = 104, C₆₆ = 46.3.", "A polycrystal, by Hill's mean: bulk modulus 214 GPa, shear modulus 101 GPa, Young's modulus 262 GPa, Poisson's ratio 0.30."]}, "run_times": {"this_calculation": ["The learned potential PET-OMat, finite-difference Hessian to precondition DFT's relaxation, 4 runs (12 atoms): 10 s each on 4 vCPUs (AMD EPYC), summing to 40 s.", "VASP, optB88-vdW relaxation in a fixed cell for the elastic constants, 4 runs (12 atoms, 144 k-points): from 1.7 min (2 steps) to 3.0 min (3 steps) on 16 vCPUs, summing to 8.9 min.", "Together these used 2.4 vCPU-hours."]}}